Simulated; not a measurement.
{"formula": "CrRhAl5", "space_group": "P4/mmm", "property": "magnetic moments under pressure", "method": {"name": "r²SCAN, from cells of slightly less and more volume with the shape and atoms relaxed, at 0 K", "program": "dft", "known_error": "In our tests of r²SCAN on three strongly magnetic metals, the net moment's fall with pressure was within 12% of the measured one in two of them, but three times too small in YFe₂, and in 29 crystals whose d ln m/d ln V was 1 or more, another meta-GGA found no magnetic order in half, and typically differed by a factor of two in the rest."}, "notes": ["The remaining notes are on the crystal's structure and ground state.", "r²SCAN puts the magnetic metals Cr, Fe and Co too low in energy beside many of their compounds, so one that has been made can seem unstable, most of all where that element is among its competing phases.", "r²SCAN can give a metal moments that are too large, or that the real one lacks, and can choose the wrong order."], "values": {"log_moment_slope_with_log_volume": 1.1, "hydrostatic_bulk_modulus_GPa": 110}, "structure": {"cell": {"a": 4.148, "c": 6.389}, "sites": [["Cr", "1a", 0, 0, 0], ["Rh", "1b", 0, 0, 0.5], ["Al", "1c", 0.5, 0.5, 0], ["Al", "4i", 0, 0.5, 0.2841]], "relaxed_in": "r²SCAN", "starting_structure": "a calculated one from the Alexandria database"}, "ground_state": {"method": "r²SCAN", "program": "dft", "energy_above_hull_meV_per_atom": 66, "magnetic_order": "ferromagnetic"}, "notes_on_the_results": {"notes": ["With 2% less and more volume (steps of 0.02 in ln V), and the shape and atoms relaxed, in the same magnetic order, the pressure changes by +2.28 and −2.12 GPa, which is a bulk modulus of 110 GPa. Each 1% of volume changes a by 0.32% and c by 0.35%.", "The integral of the spin density's size, which is 0.59 μB per atom, changes by −2.34% when squeezed and by +2.06% when stretched, so d ln m/d ln V is 1.10. The net moment changes by −0.081 and +0.071 μB per formula unit."]}, "run_times": {"this_property": ["r²SCAN relaxation in a fixed cell, 5 runs (7 atoms, 810 k-points, spin-polarised): from 5 s (1 step) to 17 s (3 steps) on 16 vCPUs, summing to 47 s."]}}